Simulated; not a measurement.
{"formula": "Ba2Ti4O9F2", "space_group": "C2/m", "property": "point defect", "of": {"defect": "Al on Ti's site", "site": ["Ti", "4i", 0.1665, 0, 0.2333]}, "method": {"name": "DD-RSH-CAM supercell at one k-point, with the atoms held where r²SCAN left them after a search in PBEsol, and corrected for its size", "program": "VASP 6.6.1, with our DFT code for the band gap and the permittivities, and pydefect 0.10.1 for the correction", "known_error": "Four deep acceptors' levels were 0.4 to 1.2 eV deeper than measured."}, "notes": ["VASP then ran DD-RSH-CAM on three of the defect's structures and on the perfect cell, with the atoms held. Those are the states that were stable in r²SCAN or might become so, and the hybrid hasn't tested any other charge. The valence-band top is the perfect cell's highest level, moved by r²SCAN's step from its k-point to the true top, and the gap of 5.4 eV is DD-RSH-CAM's by our DFT code. DD-RSH-CAM's share of exact exchange falls from 100% at short range to 21% at long range, which is the inverse of the crystal's electronic permittivity, and is half way between at 0.3 Å. Where a band edge is made of d levels whose shell isn't full, DD-RSH-CAM's gap can be far too wide: by 1 to 3 eV in the monoxides from MnO to NiO (Liu et al., 2020, J. Phys.: Condens. Matter 32, 015502). In our tests it is 0.7 eV too wide in TiO₂, whose shell is empty, and in LiCoO₂, whose cobalt has no moment, it is 6.5 eV where HSE06 gives 4.2.", "Each charge's spin was chosen at a k-point that splits degenerate levels, and in PBEsol unless another came close there, so a higher one may be the true one. Only the nearest neighbours are listed, so longer bonds may be left out.", "The remaining notes are on the crystal's structure and ground state.", "The gap in r²SCAN is typically 20 to 30% too narrow, by our tests."], "caution": "Some of these results are doubtful; see the notes after them.", "structure": {"cell": {"a": 14.779, "b": 3.906, "c": 10.372, "beta": 133.64}, "sites": [["Ba", "4i", 0.4267, 0, 0.1461], ["Ti", "4i", 0.1182, 0, 0.5467], ["Ti", "4i", 0.1665, 0, 0.2333], ["O", "2a", 0, 0, 0], ["O", "4i", 0.0618, 0, 0.6602], ["O", "4i", 0.1194, 0, 0.35], ["O", "4i", 0.3045, 0, 0.7565], ["O", "4i", 0.3536, 0, 0.4359], ["F", "4i", 0.2154, 0, 0.0759]], "relaxed_in": "r²SCAN", "starting_structure": "a guess, made by putting other elements into another crystal's structure, and relaxing or resizing it with learned potentials"}, "values": {"host_band_gap_eV": 5.42, "stable_charges": null, "transition_levels": [{"charges": "+1/0", "above_valence_band_eV": null, "below_conduction_band_eV": null}, {"charges": "0/-1", "above_valence_band_eV": 2.16, "below_conduction_band_eV": 3.26}]}, "ground_state": {"method": "r²SCAN", "program": "our DFT code", "energy_above_hull_meV_per_atom": 2, "magnetic_order": "none"}, "notes_on_the_results": {"notes": ["Charges from +1 to −1 were calculated, in a supercell of 85 atoms whose images lie 10.4 Å apart. There, at one mean-value k-point, away from Γ, VASP relaxed ten defect structures with PBEsol, and then, with r²SCAN, the best at each charge that the defect held. A relaxation stops, often at its first step in the second functional, once it is predicted to gain under 4 meV more in the first or 8 meV in the second, and that gain is counted. One that runs out of steps may have up to 50 meV left. The size correction (after Kumagai and Oba) uses a static permittivity of 23 to 61 by axis. Of two sites it is on the one that is lowest at a charge of −1, by 0.07 eV in PBEsol. Its other charges were started only there, and on another site its levels may differ.", "The study in r²SCAN has these doubts. At a charge of +1, but for the move of the valence-band top to HSE06's, holes are bound hardly more deeply than in the perfect crystal, if at all, and may lie on the host. So that charge isn't counted. Whether a charge more positive than 0 is stable isn't known, since that turns on an energy that this method can't give. The hybrid ran only on its structures, so a level beside a charge of +1 isn't settled here either.", "As the Fermi level rises through the gap, the defect's charge seems to go from +1 to 0, then −1. (+1/0) isn't settled, and came out 1.72 eV above the valence-band top and 3.70 eV below the conduction-band bottom. (0/−1) lies 2.16 eV above the valence-band top and 3.26 eV below the conduction-band bottom.", "Counting from the valence-band top, the study from r²SCAN's energies, in HSE06's gap of 4.1 eV, has (+1/0) at 0.82 eV; (0/−1) at 1.13 eV. That puts (+1/0) 3.30 eV and (0/−1) 2.98 eV below HSE06's conduction-band bottom. Not all of that study's levels are settled.", "At a charge of −1, it has 5 O at 1.85 to 1.95 Å and 1 F at 1.92 Å, where Ti had 5 O at 1.76 to 2.01 Å. At a charge of 0, with one unpaired electron and 78% of the atoms' spin on one O, it has 1 F at 1.88 Å and 5 O at 1.89 to 1.92 Å, where Ti had 5 O at 1.76 to 2.01 Å. At a charge of +1, with two unpaired electrons and 76% of the atoms' spin on two O, it has 1 F at 1.85 Å and 5 O at 1.87 to 1.97 Å, where Ti had 5 O at 1.76 to 2.01 Å.", "At a charge of +1, DD-RSH-CAM leaves a force of 1.2 eV/Å, net of any in the perfect cell, on an atom, so that state might gain up to some tenths of an eV by relaxing."]}, "run_times": {"this_property": ["Our DFT code, r²SCAN DFPT permittivity and Born charges with their ground state (17 atoms, 48 k-points, further k-points of its own for the field's response): 14 s on 16 vCPUs (AMD EPYC).", "Our DFT code, RPA@r²SCAN dielectric matrix at one q-point with its ground state (17 atoms, 3 k-points, 904 empty bands, 150 eV screening cutoff): 23 s on 16 vCPUs (Intel Xeon).", "Our DFT code, DD-RSH-CAM single point (17 atoms, 60 k-points): 96 s on 16 vCPUs (Intel Xeon).", "Our DFT code, DD-RSH-CAM's screened stand-in single point with band energies (17 atoms, 60 k-points, bands at 6 k-points): 2.2 min on 16 vCPUs (AMD EPYC).", "Our DFT code, r²SCAN single point (17 atoms, 48 k-points): 12 s on 4 vCPUs (Intel Xeon).", "Our DFT code, HSE06 single point with band energies (17 atoms, 60 k-points, bands at 6 k-points): 3.1 min on 16 vCPUs (Intel Xeon).", "Our DFT code, r²SCAN single point with band energies (17 atoms, 81 k-points, bands at 4 k-points): 19 s on 4 vCPUs (AMD EPYC).", "Our DFT code, r²SCAN DFPT Γ-point phonons, permittivity and Born charges with their ground state (17 atoms, 48 k-points, further k-points of its own for the field's response): 38 s on 16 vCPUs (Intel Xeon).", "pydefect, finite-size charge corrections, 12 runs: 2 to 4 s each on 4 vCPUs, summing to 33 s.", "Its runs, timed or not, include those on the perfect crystal, and the semilocal search for the defect's structures."]}}